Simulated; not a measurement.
{"series": "Core levels of the products of the adsorption of Mo(NtBu)2(NMe2)2 on the metals, nitrides and oxides that meet in selective deposition", "what_changes": "the surface", "about": "These values are gathered from the members' own records, and the series may have further members that aren't given here. A pair of members is compared in the methods that have both. The methods disagree on it if two put it in opposite orders, each by more than any stated margin, and it's otherwise too close to tell if one is within that margin. Signs are counted likewise. A percentage is null where the mean size is within the margin. Agreement between methods doesn't show that they're right.", "quantities": [{"quantity": "Mo 3d5/2 binding energy from the Fermi level, in eV", "methods_and_checks": ["Plane-wave PAW DFT in VASP 6.6.1, as the difference of total energies with and without a core hole, corrected on a surface for the hole's periodic images. Each functional takes the same structure, which r²SCAN+rVV10 in our DFT code relaxed, mostly from a learned potential's proposal. Each element's binding energies are tied to one measured line, so the functionals' agreement on their size shows little, and it's their changes between members that test them. The runs have a frozen core, and on our test molecules r²SCAN's 2p shifts of Al, Si, P and S were on average 6 to 7% larger than all-electron PySCF's, by up to 0.6 eV, and some metals' were off by as large a share or more. A small shift whose initial- and final-state parts nearly cancel can be off by a larger one. A member with unlike atoms of an element gives the sort that its note names. Unless the quantity names an element, that atom can be of another element from one member to the next, as the one that binds comes first. Outside metals each face has its own zero, its vacuum level, so a change of binding energy between faces includes that of their potentials, and spectra wouldn't show it as it stands. Members can differ in their site and coverage, and their own records have the known errors."], "members": [{"member": "bare Mo(110)", "note": "3d5/2 of Mo in C10H24MoN3, bonded to 3 N, and to 2 Mo of the surface; its sort is unchecked against measurements", "r²SCAN": 228.35, "RPBE": 228.27, "PBEsol": 228.24}, {"member": "bare W(110)", "note": "3d5/2 of Mo in C12H30MoN4, bonded to 4 N, and to W of the surface; its sort is unchecked against measurements", "r²SCAN": 228.44, "RPBE": 228.36, "PBEsol": 228.34}], "agreement": {"margin": 0.1, "all methods": {"on_each_member's_sign": {"agree": 2, "disagree": 0}, "on_each_pair's_order": {"agree": 0, "disagree": 0, "too_close_to_tell": 1}}, "RPBE against r²SCAN": {"on_each_member's_sign": {"agree": 2, "disagree": 0}, "on_each_pair's_order": {"agree": 0, "disagree": 0, "too_close_to_tell": 1}, "mean_difference": -0.08, "mean_absolute_difference_as_percent_of_the_mean_size": 0.0, "mean_absolute_difference_in_changes_between_members_as_percent_of_their_mean_size": null}, "PBEsol against r²SCAN": {"on_each_member's_sign": {"agree": 2, "disagree": 0}, "on_each_pair's_order": {"agree": 0, "disagree": 0, "too_close_to_tell": 1}, "mean_difference": -0.105, "mean_absolute_difference_as_percent_of_the_mean_size": 0.0, "mean_absolute_difference_in_changes_between_members_as_percent_of_their_mean_size": null}}}, {"quantity": "shift from free Mo(NtBu)2(NMe2)2's Mo bonded to 4 N, in eV", "methods_and_checks": ["Plane-wave PAW DFT in VASP 6.6.1, as the difference of total energies with and without a core hole, corrected on a surface for the hole's periodic images. Each functional takes the same structure, which r²SCAN+rVV10 in our DFT code relaxed, mostly from a learned potential's proposal. Each element's binding energies are tied to one measured line, so the functionals' agreement on their size shows little, and it's their changes between members that test them. The runs have a frozen core, and on our test molecules r²SCAN's 2p shifts of Al, Si, P and S were on average 6 to 7% larger than all-electron PySCF's, by up to 0.6 eV, and some metals' were off by as large a share or more. A small shift whose initial- and final-state parts nearly cancel can be off by a larger one. A member with unlike atoms of an element gives the sort that its note names. Unless the quantity names an element, that atom can be of another element from one member to the next, as the one that binds comes first. Outside metals each face has its own zero, its vacuum level, so a change of binding energy between faces includes that of their potentials, and spectra wouldn't show it as it stands. Members can differ in their site and coverage, and their own records have the known errors."], "members": [{"member": "bare Mo(110)", "note": "3d5/2 of Mo in C10H24MoN3, bonded to 3 N, and to 2 Mo of the surface; counted from free Mo(NtBu)2(NMe2)2's Mo bonded to 4 N; its sort is unchecked against measurements", "r²SCAN": -2.19, "RPBE": -2.15, "PBEsol": -1.85}, {"member": "bare W(110)", "note": "3d5/2 of Mo in C12H30MoN4, bonded to 4 N, and to W of the surface; counted from free Mo(NtBu)2(NMe2)2's Mo bonded to 4 N; its sort is unchecked against measurements", "r²SCAN": -1.82, "RPBE": -1.83, "PBEsol": -1.58}, {"member": "amorphous SiO₂ with 4.1 OH per nm²", "note": "3d5/2 of Mo in C12H31MoN4, bonded to 4 N, and to O of the surface; counted from free Mo(NtBu)2(NMe2)2's Mo bonded to 4 N; its sort is unchecked against measurements", "r²SCAN": 0.6, "HSE06": 0.61, "PBEsol": 0.57}], "agreement": {"margin": 0.1, "all methods": {"on_each_member's_sign": {"agree": 3, "disagree": 0}, "on_each_pair's_order": {"agree": 3, "disagree": 0}}, "PBEsol against r²SCAN": {"on_each_member's_sign": {"agree": 3, "disagree": 0}, "on_each_pair's_order": {"agree": 3, "disagree": 0}, "mean_difference": 0.183, "mean_absolute_difference_as_percent_of_the_mean_size": 13.2, "mean_absolute_difference_in_changes_between_members_as_percent_of_their_mean_size": 13.3}, "RPBE against r²SCAN": {"on_each_member's_sign": {"agree": 2, "disagree": 0}, "on_each_pair's_order": {"agree": 1, "disagree": 0}, "mean_difference": 0.015, "mean_absolute_difference_as_percent_of_the_mean_size": 1.2, "mean_absolute_difference_in_changes_between_members_as_percent_of_their_mean_size": 13.5}}}, {"quantity": "N 1s binding energy from the Fermi level, in eV", "methods_and_checks": ["Plane-wave PAW DFT in VASP 6.6.1, as the difference of total energies with and without a core hole, corrected on a surface for the hole's periodic images. Each functional takes the same structure, which r²SCAN+rVV10 in our DFT code relaxed, mostly from a learned potential's proposal. Each element's binding energies are tied to one measured line, so the functionals' agreement on their size shows little, and it's their changes between members that test them. The runs have a frozen core, and on our test molecules r²SCAN's 2p shifts of Al, Si, P and S were on average 6 to 7% larger than all-electron PySCF's, by up to 0.6 eV, and some metals' were off by as large a share or more. A small shift whose initial- and final-state parts nearly cancel can be off by a larger one. A member with unlike atoms of an element gives the sort that its note names. Unless the quantity names an element, that atom can be of another element from one member to the next, as the one that binds comes first. Outside metals each face has its own zero, its vacuum level, so a change of binding energy between faces includes that of their potentials, and spectra wouldn't show it as it stands. Members can differ in their site and coverage, and their own records have the known errors."], "members": [{"member": "bare Mo(110)", "note": "1s of N in C2H6N, bonded to 2 C, and to 2 Mo of the surface; its sort is unchecked against measurements", "r²SCAN": 398.46, "RPBE": 398.5, "PBEsol": 398.65}, {"member": "bare W(110)", "note": "1s of N in C12H30MoN4, bonded to C and Mo, and to W of the surface; its sort is unchecked against measurements", "r²SCAN": 396.86, "RPBE": 396.96, "PBEsol": 397.17}]}, {"quantity": "shift from free Mo(NtBu)2(NMe2)2's N bonded to 2 C and Mo, in eV", "methods_and_checks": ["Plane-wave PAW DFT in VASP 6.6.1, as the difference of total energies with and without a core hole, corrected on a surface for the hole's periodic images. Each functional takes the same structure, which r²SCAN+rVV10 in our DFT code relaxed, mostly from a learned potential's proposal. Each element's binding energies are tied to one measured line, so the functionals' agreement on their size shows little, and it's their changes between members that test them. The runs have a frozen core, and on our test molecules r²SCAN's 2p shifts of Al, Si, P and S were on average 6 to 7% larger than all-electron PySCF's, by up to 0.6 eV, and some metals' were off by as large a share or more. A small shift whose initial- and final-state parts nearly cancel can be off by a larger one. A member with unlike atoms of an element gives the sort that its note names. Unless the quantity names an element, that atom can be of another element from one member to the next, as the one that binds comes first. Outside metals each face has its own zero, its vacuum level, so a change of binding energy between faces includes that of their potentials, and spectra wouldn't show it as it stands. Members can differ in their site and coverage, and their own records have the known errors."], "members": [{"member": "bare Mo(110)", "note": "1s of N in C2H6N, bonded to 2 C, and to 2 Mo of the surface; counted from free Mo(NtBu)2(NMe2)2's N bonded to 2 C and Mo; its sort is unchecked against measurements", "r²SCAN": 0.03, "RPBE": -0.05, "PBEsol": 0.15}, {"member": "bare W(110)", "note": "1s of N in C12H30MoN4, bonded to 2 C and Mo, and to W of the surface; counted from free Mo(NtBu)2(NMe2)2's N bonded to 2 C and Mo; its sort is unchecked against measurements", "r²SCAN": -0.11, "RPBE": -0.22, "PBEsol": -0.05}, {"member": "amorphous SiO₂ with 4.1 OH per nm²", "note": "1s of N in C12H31MoN4, bonded to H, 2 C and Mo; counted from free Mo(NtBu)2(NMe2)2's N bonded to 2 C and Mo; its sort is unchecked against measurements", "r²SCAN": 2.11, "HSE06": 2.14, "PBEsol": 1.98}], "agreement": {"margin": 0.1, "all methods": {"on_each_member's_sign": {"agree": 1, "disagree": 0, "too_close_to_tell": 2}, "on_each_pair's_order": {"agree": 3, "disagree": 0}}, "PBEsol against r²SCAN": {"on_each_member's_sign": {"agree": 1, "disagree": 0, "too_close_to_tell": 2}, "on_each_pair's_order": {"agree": 3, "disagree": 0}, "mean_difference": 0.0167, "mean_absolute_difference_as_percent_of_the_mean_size": 13.8, "mean_absolute_difference_in_changes_between_members_as_percent_of_their_mean_size": 11.3}, "RPBE against r²SCAN": {"on_each_member's_sign": {"agree": 1, "disagree": 0, "too_close_to_tell": 1}, "on_each_pair's_order": {"agree": 1, "disagree": 0}, "mean_difference": -0.095, "mean_absolute_difference_as_percent_of_the_mean_size": null, "mean_absolute_difference_in_changes_between_members_as_percent_of_their_mean_size": 21.4}}}, {"quantity": "C 1s binding energy from the Fermi level, in eV", "methods_and_checks": ["Plane-wave PAW DFT in VASP 6.6.1, as the difference of total energies with and without a core hole, corrected on a surface for the hole's periodic images. Each functional takes the same structure, which r²SCAN+rVV10 in our DFT code relaxed, mostly from a learned potential's proposal. Each element's binding energies are tied to one measured line, so the functionals' agreement on their size shows little, and it's their changes between members that test them. The runs have a frozen core, and on our test molecules r²SCAN's 2p shifts of Al, Si, P and S were on average 6 to 7% larger than all-electron PySCF's, by up to 0.6 eV, and some metals' were off by as large a share or more. A small shift whose initial- and final-state parts nearly cancel can be off by a larger one. A member with unlike atoms of an element gives the sort that its note names. Unless the quantity names an element, that atom can be of another element from one member to the next, as the one that binds comes first. Outside metals each face has its own zero, its vacuum level, so a change of binding energy between faces includes that of their potentials, and spectra wouldn't show it as it stands. Members can differ in their site and coverage, and their own records have the known errors."], "members": [{"member": "bare Mo(110)", "note": "1s of C in C2H6N, bonded to 3 H and N; its sort is unchecked against measurements", "r²SCAN": 285.5, "RPBE": 285.45, "PBEsol": 285.4}, {"member": "bare W(110)", "note": "1s of C in C12H30MoN4, bonded to 3 H and N; its sort is unchecked against measurements", "r²SCAN": 285.16, "RPBE": 285.15, "PBEsol": 285.13}], "agreement": {"margin": 0.1, "all methods": {"on_each_member's_sign": {"agree": 2, "disagree": 0}, "on_each_pair's_order": {"agree": 1, "disagree": 0}}, "RPBE against r²SCAN": {"on_each_member's_sign": {"agree": 2, "disagree": 0}, "on_each_pair's_order": {"agree": 1, "disagree": 0}, "mean_difference": -0.03, "mean_absolute_difference_as_percent_of_the_mean_size": 0.0, "mean_absolute_difference_in_changes_between_members_as_percent_of_their_mean_size": 11.8}, "PBEsol against r²SCAN": {"on_each_member's_sign": {"agree": 2, "disagree": 0}, "on_each_pair's_order": {"agree": 1, "disagree": 0}, "mean_difference": -0.065, "mean_absolute_difference_as_percent_of_the_mean_size": 0.0, "mean_absolute_difference_in_changes_between_members_as_percent_of_their_mean_size": 20.6}}}, {"quantity": "shift from free Mo(NtBu)2(NMe2)2's C bonded to 3 H and N, in eV", "methods_and_checks": ["Plane-wave PAW DFT in VASP 6.6.1, as the difference of total energies with and without a core hole, corrected on a surface for the hole's periodic images. Each functional takes the same structure, which r²SCAN+rVV10 in our DFT code relaxed, mostly from a learned potential's proposal. Each element's binding energies are tied to one measured line, so the functionals' agreement on their size shows little, and it's their changes between members that test them. The runs have a frozen core, and on our test molecules r²SCAN's 2p shifts of Al, Si, P and S were on average 6 to 7% larger than all-electron PySCF's, by up to 0.6 eV, and some metals' were off by as large a share or more. A small shift whose initial- and final-state parts nearly cancel can be off by a larger one. A member with unlike atoms of an element gives the sort that its note names. Unless the quantity names an element, that atom can be of another element from one member to the next, as the one that binds comes first. Outside metals each face has its own zero, its vacuum level, so a change of binding energy between faces includes that of their potentials, and spectra wouldn't show it as it stands. Members can differ in their site and coverage, and their own records have the known errors."], "members": [{"member": "bare Mo(110)", "note": "1s of C in C2H6N, bonded to 3 H and N; counted from free Mo(NtBu)2(NMe2)2's C bonded to 3 H and N; its sort is unchecked against measurements", "r²SCAN": -0.63, "RPBE": -0.77, "PBEsol": -0.59}, {"member": "bare W(110)", "note": "1s of C in C12H30MoN4, bonded to 3 H and N; counted from free Mo(NtBu)2(NMe2)2's C bonded to 3 H and N; its sort is unchecked against measurements", "r²SCAN": -0.69, "RPBE": -0.84, "PBEsol": -0.69}, {"member": "amorphous SiO₂ with 4.1 OH per nm²", "note": "1s of C in C12H31MoN4, bonded to 3 H and N; counted from free Mo(NtBu)2(NMe2)2's C bonded to 3 H and N; its sort is unchecked against measurements", "r²SCAN": -0.04, "HSE06": -0.07, "PBEsol": -0.05}], "agreement": {"margin": 0.1, "all methods": {"on_each_member's_sign": {"agree": 2, "disagree": 0, "too_close_to_tell": 1}, "on_each_pair's_order": {"agree": 2, "disagree": 0, "too_close_to_tell": 1}}, "PBEsol against r²SCAN": {"on_each_member's_sign": {"agree": 2, "disagree": 0, "too_close_to_tell": 1}, "on_each_pair's_order": {"agree": 2, "disagree": 0, "too_close_to_tell": 1}, "mean_difference": 0.01, "mean_absolute_difference_as_percent_of_the_mean_size": 3.7, "mean_absolute_difference_in_changes_between_members_as_percent_of_their_mean_size": 7.7}, "RPBE against r²SCAN": {"on_each_member's_sign": {"agree": 2, "disagree": 0}, "on_each_pair's_order": {"agree": 0, "disagree": 0, "too_close_to_tell": 1}, "mean_difference": -0.145, "mean_absolute_difference_as_percent_of_the_mean_size": 22.0, "mean_absolute_difference_in_changes_between_members_as_percent_of_their_mean_size": null}}}, {"quantity": "shift from free Mo(NtBu)2(NMe2)2's N bonded to C and Mo, in eV", "methods_and_checks": ["Plane-wave PAW DFT in VASP 6.6.1, as the difference of total energies with and without a core hole, corrected on a surface for the hole's periodic images. Each functional takes the same structure, which r²SCAN+rVV10 in our DFT code relaxed, mostly from a learned potential's proposal. Each element's binding energies are tied to one measured line, so the functionals' agreement on their size shows little, and it's their changes between members that test them. The runs have a frozen core, and on our test molecules r²SCAN's 2p shifts of Al, Si, P and S were on average 6 to 7% larger than all-electron PySCF's, by up to 0.6 eV, and some metals' were off by as large a share or more. A small shift whose initial- and final-state parts nearly cancel can be off by a larger one. A member with unlike atoms of an element gives the sort that its note names. Unless the quantity names an element, that atom can be of another element from one member to the next, as the one that binds comes first. Outside metals each face has its own zero, its vacuum level, so a change of binding energy between faces includes that of their potentials, and spectra wouldn't show it as it stands. Members can differ in their site and coverage, and their own records have the known errors."], "members": [{"member": "bare Mo(110)", "note": "1s of N in C10H24MoN3, bonded to C and Mo, and to 2 Mo of the surface; counted from free Mo(NtBu)2(NMe2)2's N bonded to C and Mo; its sort is unchecked against measurements", "r²SCAN": 0.15, "RPBE": 0.11, "PBEsol": 0.3}, {"member": "bare W(110)", "note": "1s of N in C12H30MoN4, bonded to C and Mo, and to W of the surface; counted from free Mo(NtBu)2(NMe2)2's N bonded to C and Mo; its sort is unchecked against measurements", "r²SCAN": -0.29, "RPBE": -0.35, "PBEsol": -0.2}, {"member": "amorphous SiO₂ with 4.1 OH per nm²", "note": "1s of N in C12H31MoN4, bonded to C and Mo; counted from free Mo(NtBu)2(NMe2)2's N bonded to C and Mo; its sort is unchecked against measurements", "r²SCAN": 0.21, "HSE06": 0.18, "PBEsol": 0.19}], "agreement": {"margin": 0.1, "all methods": {"on_each_member's_sign": {"agree": 3, "disagree": 0}, "on_each_pair's_order": {"agree": 2, "disagree": 0, "too_close_to_tell": 1}}, "PBEsol against r²SCAN": {"on_each_member's_sign": {"agree": 3, "disagree": 0}, "on_each_pair's_order": {"agree": 2, "disagree": 0, "too_close_to_tell": 1}, "mean_difference": 0.0733, "mean_absolute_difference_as_percent_of_the_mean_size": 40.0, "mean_absolute_difference_in_changes_between_members_as_percent_of_their_mean_size": 34.0}, "RPBE against r²SCAN": {"on_each_member's_sign": {"agree": 2, "disagree": 0}, "on_each_pair's_order": {"agree": 1, "disagree": 0}, "mean_difference": -0.05, "mean_absolute_difference_as_percent_of_the_mean_size": 22.7, "mean_absolute_difference_in_changes_between_members_as_percent_of_their_mean_size": 4.5}}}, {"quantity": "shift from free Mo(NtBu)2(NMe2)2's C bonded to N and 3 C, in eV", "methods_and_checks": ["Plane-wave PAW DFT in VASP 6.6.1, as the difference of total energies with and without a core hole, corrected on a surface for the hole's periodic images. Each functional takes the same structure, which r²SCAN+rVV10 in our DFT code relaxed, mostly from a learned potential's proposal. Each element's binding energies are tied to one measured line, so the functionals' agreement on their size shows little, and it's their changes between members that test them. The runs have a frozen core, and on our test molecules r²SCAN's 2p shifts of Al, Si, P and S were on average 6 to 7% larger than all-electron PySCF's, by up to 0.6 eV, and some metals' were off by as large a share or more. A small shift whose initial- and final-state parts nearly cancel can be off by a larger one. A member with unlike atoms of an element gives the sort that its note names. Unless the quantity names an element, that atom can be of another element from one member to the next, as the one that binds comes first. Outside metals each face has its own zero, its vacuum level, so a change of binding energy between faces includes that of their potentials, and spectra wouldn't show it as it stands. Members can differ in their site and coverage, and their own records have the known errors."], "members": [{"member": "bare Mo(110)", "note": "1s of C in C10H24MoN3, bonded to N and 3 C; counted from free Mo(NtBu)2(NMe2)2's C bonded to N and 3 C; its sort is unchecked against measurements", "r²SCAN": -0.16, "RPBE": -0.31, "PBEsol": -0.15}, {"member": "bare W(110)", "note": "1s of C in C12H30MoN4, bonded to N and 3 C; counted from free Mo(NtBu)2(NMe2)2's C bonded to N and 3 C; its sort is unchecked against measurements", "r²SCAN": -0.23, "RPBE": -0.38, "PBEsol": -0.25}, {"member": "amorphous SiO₂ with 4.1 OH per nm²", "note": "1s of C in C12H31MoN4, bonded to N and 3 C; counted from free Mo(NtBu)2(NMe2)2's C bonded to N and 3 C; its sort is unchecked against measurements", "r²SCAN": 0.02, "HSE06": 0.01, "PBEsol": -0.01}], "agreement": {"margin": 0.1, "all methods": {"on_each_member's_sign": {"agree": 2, "disagree": 0, "too_close_to_tell": 1}, "on_each_pair's_order": {"agree": 2, "disagree": 0, "too_close_to_tell": 1}}, "PBEsol against r²SCAN": {"on_each_member's_sign": {"agree": 2, "disagree": 0, "too_close_to_tell": 1}, "on_each_pair's_order": {"agree": 2, "disagree": 0, "too_close_to_tell": 1}, "mean_difference": -0.0133, "mean_absolute_difference_as_percent_of_the_mean_size": 14.6, "mean_absolute_difference_in_changes_between_members_as_percent_of_their_mean_size": 16.0}, "RPBE against r²SCAN": {"on_each_member's_sign": {"agree": 2, "disagree": 0}, "on_each_pair's_order": {"agree": 0, "disagree": 0, "too_close_to_tell": 1}, "mean_difference": -0.15, "mean_absolute_difference_as_percent_of_the_mean_size": 76.9, "mean_absolute_difference_in_changes_between_members_as_percent_of_their_mean_size": null}}}, {"quantity": "shift from free Mo(NtBu)2(NMe2)2's C bonded to 3 H and C, in eV", "methods_and_checks": ["Plane-wave PAW DFT in VASP 6.6.1, as the difference of total energies with and without a core hole, corrected on a surface for the hole's periodic images. Each functional takes the same structure, which r²SCAN+rVV10 in our DFT code relaxed, mostly from a learned potential's proposal. Each element's binding energies are tied to one measured line, so the functionals' agreement on their size shows little, and it's their changes between members that test them. The runs have a frozen core, and on our test molecules r²SCAN's 2p shifts of Al, Si, P and S were on average 6 to 7% larger than all-electron PySCF's, by up to 0.6 eV, and some metals' were off by as large a share or more. A small shift whose initial- and final-state parts nearly cancel can be off by a larger one. A member with unlike atoms of an element gives the sort that its note names. Unless the quantity names an element, that atom can be of another element from one member to the next, as the one that binds comes first. Outside metals each face has its own zero, its vacuum level, so a change of binding energy between faces includes that of their potentials, and spectra wouldn't show it as it stands. Members can differ in their site and coverage, and their own records have the known errors."], "members": [{"member": "bare Mo(110)", "note": "1s of C in C10H24MoN3, bonded to 3 H and C; counted from free Mo(NtBu)2(NMe2)2's C bonded to 3 H and C; its sort is unchecked against measurements", "r²SCAN": -0.42, "RPBE": -0.59, "PBEsol": -0.43}, {"member": "bare W(110)", "note": "1s of C in C12H30MoN4, bonded to 3 H and C; counted from free Mo(NtBu)2(NMe2)2's C bonded to 3 H and C; its sort is unchecked against measurements", "r²SCAN": -0.64, "RPBE": -0.8, "PBEsol": -0.66}, {"member": "amorphous SiO₂ with 4.1 OH per nm²", "note": "1s of C in C12H31MoN4, bonded to 3 H and C; counted from free Mo(NtBu)2(NMe2)2's C bonded to 3 H and C; its sort is unchecked against measurements", "r²SCAN": -0.02, "HSE06": -0.04, "PBEsol": -0.05}], "agreement": {"margin": 0.1, "all methods": {"on_each_member's_sign": {"agree": 2, "disagree": 0, "too_close_to_tell": 1}, "on_each_pair's_order": {"agree": 3, "disagree": 0}}, "PBEsol against r²SCAN": {"on_each_member's_sign": {"agree": 2, "disagree": 0, "too_close_to_tell": 1}, "on_each_pair's_order": {"agree": 3, "disagree": 0}, "mean_difference": -0.02, "mean_absolute_difference_as_percent_of_the_mean_size": 5.6, "mean_absolute_difference_in_changes_between_members_as_percent_of_their_mean_size": 3.2}, "RPBE against r²SCAN": {"on_each_member's_sign": {"agree": 2, "disagree": 0}, "on_each_pair's_order": {"agree": 1, "disagree": 0}, "mean_difference": -0.165, "mean_absolute_difference_as_percent_of_the_mean_size": 31.1, "mean_absolute_difference_in_changes_between_members_as_percent_of_their_mean_size": 4.5}}}, {"quantity": "shift from the substrate's own line, of a surface atom that the species has changed, in eV", "methods_and_checks": ["Plane-wave PAW DFT in VASP 6.6.1, as the difference of total energies with and without a core hole, corrected on a surface for the hole's periodic images. Each functional takes the same structure, which r²SCAN+rVV10 in our DFT code relaxed, mostly from a learned potential's proposal. Each element's binding energies are tied to one measured line, so the functionals' agreement on their size shows little, and it's their changes between members that test them. The runs have a frozen core, and on our test molecules r²SCAN's 2p shifts of Al, Si, P and S were on average 6 to 7% larger than all-electron PySCF's, by up to 0.6 eV, and some metals' were off by as large a share or more. A small shift whose initial- and final-state parts nearly cancel can be off by a larger one. A member with unlike atoms of an element gives the sort that its note names. Unless the quantity names an element, that atom can be of another element from one member to the next, as the one that binds comes first. Outside metals each face has its own zero, its vacuum level, so a change of binding energy between faces includes that of their potentials, and spectra wouldn't show it as it stands. Members can differ in their site and coverage, and their own records have the known errors."], "members": [{"member": "bare Mo(110)", "note": "3d5/2 of surface Mo bonded to 10 Mo, and to N of the species; its sort is unchecked against measurements", "r²SCAN": -0.08, "RPBE": -0.11, "PBEsol": -0.1}, {"member": "bare W(110)", "note": "4f7/2 of surface W bonded to 10 W, and to N of the species; its sort is unchecked against measurements", "r²SCAN": -0.04, "RPBE": -0.04, "PBEsol": -0.04}, {"member": "amorphous SiO₂ with 4.1 OH per nm²", "note": "1s of surface O bonded to Si, and to Mo of the species; its sort is unchecked against measurements", "r²SCAN": -1.91, "HSE06": -1.89, "PBEsol": -1.79}], "agreement": {"margin": 0.1, "all methods": {"on_each_member's_sign": {"agree": 1, "disagree": 0, "too_close_to_tell": 2}, "on_each_pair's_order": {"agree": 2, "disagree": 0, "too_close_to_tell": 1}}, "PBEsol against r²SCAN": {"on_each_member's_sign": {"agree": 1, "disagree": 0, "too_close_to_tell": 2}, "on_each_pair's_order": {"agree": 2, "disagree": 0, "too_close_to_tell": 1}, "mean_difference": 0.0333, "mean_absolute_difference_as_percent_of_the_mean_size": 6.9, "mean_absolute_difference_in_changes_between_members_as_percent_of_their_mean_size": 7.5}, "RPBE against r²SCAN": {"on_each_member's_sign": {"agree": 0, "disagree": 0, "too_close_to_tell": 2}, "on_each_pair's_order": {"agree": 0, "disagree": 0, "too_close_to_tell": 1}, "mean_difference": -0.015, "mean_absolute_difference_as_percent_of_the_mean_size": null, "mean_absolute_difference_in_changes_between_members_as_percent_of_their_mean_size": null}}}]}